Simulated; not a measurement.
{"formula": "Zr2CoIr3Si4", "space_group": "P-4m2", "property": "plasma frequency and Fermi velocity", "method": {"name": "r²SCAN", "program": "The DFT code and BoltzTraP2 26.3.1", "known_error": "In our tests on 28 metals, its plasma frequencies missed the measured ones by 13% in the median and were mostly too high, most of all in the magnets Fe and FeSn, at 1.7 and 2.6 times the measured."}, "notes": ["BoltzTraP2 interpolated the bands from 845 irreducible k-points. The sums over the Fermi surface are at 300 K, without spin–orbit coupling. The plasma frequency is Drude's, unscreened. All electrons are taken to have one mean free path λ, which isn't calculated. Correlations that make electrons heavier are left out.", "The remaining notes are on the crystal's structure and ground state.", "r²SCAN puts the magnetic metals Cr, Fe and Co too low in energy beside many of their compounds, so one that has been made can seem unstable, most of all where that element is among its competing phases."], "values": {"plasma_frequency_eV": 3.71, "rms_fermi_velocity_1e5_m_per_s": 4.22, "resistivity_times_mean_free_path_1e-16_ohm_m2": 17.1, "lowest_plasma_frequency_eV": 2.86, "highest_plasma_frequency_eV": 4.06, "resistivity_times_mean_free_path_along_best_axis_1e-16_ohm_m2": 14.8, "resistivity_times_mean_free_path_along_worst_axis_1e-16_ohm_m2": 24.9}, "structure": {"cell": {"a": 3.882, "c": 10.109}, "sites": [["Zr", "2g", 0, 0.5, 0.2286], ["Co", "1a", 0, 0, 0], ["Ir", "1b", 0.5, 0.5, 0], ["Ir", "2g", 0, 0.5, 0.637], ["Si", "1c", 0.5, 0.5, 0.5], ["Si", "1d", 0, 0, 0.5], ["Si", "2g", 0, 0.5, 0.8685]], "relaxed_in": "r²SCAN", "starting_structure": "a calculated one from the Alexandria database"}, "ground_state": {"method": "r²SCAN", "program": "dft", "energy_above_hull_meV_per_atom": 54, "magnetic_order": "none"}, "notes_on_the_results": {"notes": ["The plasma frequency is 4.06 eV in the ab plane and 2.86 along c, with a root mean square of 3.71. On their own k-mesh, these sums have 0.45 states per eV and atom at the Fermi level.", "The resistivity times λ is 14.8 × 10⁻¹⁶ Ω m² in the ab plane and 24.9 along c, with a harmonic mean of 17.1."]}, "run_times": {"this_property": ["r²SCAN single point with band energies (10 atoms, 294 k-points, bands at 60 k-points): 17 s on 4 vCPUs (AMD EPYC).", "r²SCAN single point with band energies, 6 runs (10 atoms, 294 k-points): from 11 s (bands at 140 k-points) to 25 s (bands at 845 k-points) on 16 vCPUs, summing to 1.8 min.", "BoltzTraP2, band interpolation and Boltzmann transport, 4 runs (10 atoms, 6 bands): from 3 s (60 irreducible k-points) to 7 s (845 irreducible k-points) on 4 vCPUs (AMD EPYC), summing to 17 s.", "Together these used 31 vCPU-minutes."]}}